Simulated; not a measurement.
{"material": "A free film of rhombohedral (R3) HfO2 with (111) faces, 5 layers of cations thick, at its crystal's own lattice, with 1 × (OH⁻ added on the polarisation's positive face and H⁺ added on its negative one) in the cell", "series": ["A free film of rhombohedral (R3) HfO2 with (111) faces, 5 layers of cations thick, at its crystal's own lattice. What changes is what cancels the polarisation's bound charge."], "method": "Plane-wave PAW DFT in VASP 6.6.1, with static nuclei and a 600 eV cutoff, on a neutral periodic film of Hf20O41H2 with 14 Å of vacuum and a dipole correction. It was cut from the crystal's r²SCAN+rVV10 structure (indexed on a cell of 5.103, 5.103 and 5.103 Å at 88.7°, 88.7° and 88.7°), with a face of 7.132 × 7.132 Å at 60.0°. Energies are on a 1×2 k-mesh that is shifted off Γ. Levels are on a 2×2 one with Γ, which can miss a band's edge, and so are HSE06's energies, as differences from r²SCAN+rVV10's. One-shot HSE06 is HSE06's energy and levels on r²SCAN+rVV10's orbitals, without self-consistency. There is no vibrational energy, substrate or electrode. The learned potential PET-MAD, with an electrostatic term of ours, relaxed 888 arrangements of a face on 1 cut of the crystal, with the inside held, and then 57 whole films. With its steps, r²SCAN+rVV10 relaxed 9 structures, and this is the lowest that keeps the phase. The others ended +0.02, -0.48, -0.71, +0.75, +0.75, -0.89, -1.01 and -1.04 eV from it. One that only DFT keeps may have little or no barrier against leaving its phase. No larger cell was searched, and no other phase unless the film fell into it. Every atom was free, with no symmetry. The other functionals' values are single points on that structure and on its crystal's. By our own marks, a film keeps its phase if at most a twentieth of its middle layers' bonds break, as few are new, and as vectors they lie within 0.25 Å of the crystal's on average. A bond that moves by over 1.2 Å counts as broken.", "known_errors": ["We have no measured energy for this sort of ending.", "The crystals' ionisation energies in HSE06, one-shot or self-consistent, against 9 from photoemission on oxides and GaN: 7% off on average (our mark is 10%), and 3 are too large in size; the changes between them are 71% off (mark 50%), and 24 of 27 go the right way. This missed our marks.", "A search with twice the effort, from another seed, found a lower form, by over 0.02 J/m², in 3 of 34 films with an ending or moved ions that keep their phase. The largest gain was 0.09 J/m², or 8% of their mean surface energy.", "The records give the forms so found, but a film with no such start may have missed as much.", "With hydrogen on the faces, the levels depend on which of several nearly tied arrangements is lowest. In 33 of our first 94 watered films with several forms, those within 0.1 eV of each other differed by over 0.5 eV in the vacuum's step, and by up to 1.9 eV, or 30% of an ionisation energy.", "In PBEsol, Quantum ESPRESSO's energies for each area differ from VASP's by 1.1% on average, in 82 of our bare films.", "On average over the 348 of our bare HfO2 films that had both, one-shot HSE06 differs from self-consistent HSE06 by 0.3% in the energy for each area, +0.05 eV (+0.6%) in the ionisation energy and +0.13 eV (+2.5%) in the gap.", "Another code, our DFT code, with its own PAW files, puts the polar, antipolar and tetragonal crystals' r²SCAN+rVV10 energies over the monoclinic's within 2.1 meV per cation of VASP's, and within 3.5%."], "doubts": ["Some of these results are doubtful; see the notes after them."], "thickness_at_the_crystal's_density_nm": 1.51, "r²SCAN+rVV10_polarisation": {"the_crystal's_bound_charge_by_formal_charges": "1.14 e on each face of the cell (41 μC/cm²), positive on the top", "opposite_charge_of_the_moved_ions_e": 1, "cations'_mean_shift_against_the_anions_along_x_y_and_the_normal_A": {"in_the_crystal": [0.0, 0.0, 0.214], "in_the_film's_middle": [0.03, 0.001, 0.216]}, "about_that_shift": "The film's is the crystal's, plus the mean change in each middle cation's offset from the centre of the 8 anions that are its nearest in the unstrained crystal.", "that_shift_in_the_middle_along_the_crystal's_as_percent_of_it": 101}, "levels_eV": {"the_top's_vacuum_over_the_bottom's": {"r²SCAN+rVV10": 0.34, "r²SCAN": 0.34, "PBEsol": 0.33, "LDA": 0.32}, "about_the_edges": "Against the vacuum beside each face. The film's own edges are its last filled and first empty levels, wherever in the film they lie. The crystal's edges are those of the bulk, placed by the mean potential at the middle layers' cations, so they leave out surface states and confinement.", "the_film's_own_edges": {"r²SCAN+rVV10": {"top": {"ionisation_energy": 6.6, "electron_affinity": 2.26}, "bottom": {"ionisation_energy": 6.26, "electron_affinity": 1.92}, "gap": 4.34}, "one-shot HSE06": {"top": {"ionisation_energy": 7.38, "electron_affinity": 1.76}, "bottom": {"ionisation_energy": 7.03, "electron_affinity": 1.42}, "gap": 5.61}}, "the_crystal's_edges": {"r²SCAN+rVV10": {"top": {"ionisation_energy": 7.0, "electron_affinity": 2.41}, "bottom": {"ionisation_energy": 6.66, "electron_affinity": 2.06}, "gap": 4.6}, "one-shot HSE06": {"top": {"ionisation_energy": 7.75, "electron_affinity": 1.91}, "bottom": {"ionisation_energy": 7.41, "electron_affinity": 1.56}, "gap": 5.84}}}, "r²SCAN+rVV10_structure": {"about": "Coordinations are Hoppe's effective ones, with their weighted bond lengths. An anion's charge is Bader's, with its hydrogens'. A face's anions are those down to 1.2 Å under its outer layer of cations.", "space_group_within_0.05_A": "P1", "its_cut_leaves_two_like_faces": false, "the_crystal": {"coordination": 6.8, "bond_A": 2.134, "bader_charge_e": 2.67, "anions": ["4 O on 3 cations at 2.08 Å, -1.32 e", "4 O on 4 cations at 2.19 Å, -1.35 e"]}, "layers_of_cations_from_the_top": {"coordination": [6.1, 6.8, 6.8, 6.8, 5.9], "bond_A": [2.126, 2.123, 2.132, 2.124, 2.106], "bader_charge_e": [2.64, 2.66, 2.66, 2.67, 2.64]}, "spacings_between_them_A": [2.971, 2.982, 3.008, 2.949], "their_changes_from_the_crystal's_percent": [-1.4, -1.1, -0.2, -2.1], "each_face's_anions_and_any_foreign_ones_inside": {"top": ["1 O on 2 cations at 2.01 Å, -1.28 e", "4 O on 3 cations at 2.15 Å, -1.32 e", "2 O on 4 cations at 2.17 Å, -1.34 e", "1 OH on 2 cations at 2.27 Å, -0.68 e"], "bottom": ["1 O on 2 cations at 2.00 Å, -1.28 e", "4 O on 3 cations at 2.13 Å, -1.33 e", "2 O on 4 cations at 2.16 Å, -1.33 e", "1 OH on 2 cations at 2.20 Å, -0.70 e"]}, "cell_A": [[7.132, 0.0, 0.0], [3.566, 6.176, 0.0], [0.0, 0.0, 30.0]], "fractional_positions": {"H": "0.4266 0.5945 0.7669; 0.4356 0.7182 0.2331", "O": "0.3031 0.6629 0.7473; 0.6389 0.2976 0.7323; 0.4871 0.9890 0.7307; 0.9973 0.5212 0.7248; 0.9918 0.9825 0.6998; 0.6415 0.6588 0.6787; 0.1787 0.1941 0.6729; 0.3227 0.5606 0.6635; 0.5903 0.1052 0.6584; 0.9083 0.7123 0.6353; 0.8105 0.3220 0.6325; 0.3190 0.8646 0.6224; 0.2944 0.3369 0.5943; 0.9663 0.0020 0.5786; 0.4988 0.5307 0.5724; 0.6031 0.9275 0.5697; 0.9021 0.4611 0.5648; 0.1288 0.6554 0.5317; 0.2000 0.1103 0.5290; 0.6474 0.1937 0.5247; 0.6440 0.6692 0.4969; 0.3223 0.3363 0.4778; 0.8998 0.2613 0.4698; 0.2341 0.7872 0.4661; 0.7995 0.9137 0.4644; 0.3909 0.0220 0.4343; 0.9938 0.5127 0.4308; 0.5315 0.4625 0.4260; 0.0033 0.0164 0.3944; 0.6752 0.6868 0.3792; 0.1962 0.6213 0.3746; 0.6015 0.1091 0.3718; 0.1324 0.2747 0.3619; 0.7073 0.3809 0.3347; 0.3341 0.8461 0.3335; 0.8714 0.8035 0.3238; 0.3505 0.3688 0.2979; 0.9992 0.0257 0.2802; 0.5154 0.9819 0.2780; 0.9480 0.4589 0.2735; 0.4553 0.6340 0.2595", "Hf": "0.3533 0.3408 0.7082; 0.7915 0.8496 0.6999; 0.8590 0.3366 0.6996; 0.3195 0.8549 0.6964; 0.6604 0.6692 0.6073; 0.1738 0.6729 0.6021; 0.1209 0.1860 0.6018; 0.6273 0.1958 0.5967; 0.9843 0.9901 0.5070; 0.4591 0.5194 0.5013; 0.9989 0.4533 0.5011; 0.5141 0.0022 0.5009; 0.3340 0.3179 0.4075; 0.3506 0.7959 0.4027; 0.8498 0.3445 0.4005; 0.8690 0.8186 0.3986; 0.6783 0.1359 0.3068; 0.6774 0.6644 0.3058; 0.1881 0.6967 0.3051; 0.1867 0.1800 0.2983"}}, "notes_on_the_results": {"doubts": ["Any faces with which it leaves its phase are passed over, so its faces needn't be those that it has at other thicknesses.", "Its outer layers have turned into another phase, which may grow further in. So its energy and stress include that change, depend on how far it has gone, and aren't its faces' own.", "No barrier towards the lower film was calculated, so this one may only rest on a shoulder on the way there.", "The bare film leaves this phase, so the energy of the change from it includes that, and is only rough. "]}, "run_times": ["a crystal's r²SCAN+rVV10 relaxation in VASP, with steps from PET-MAD, 6 runs (12 atoms): 264 to 519 s each on 8 vCPUs (AMD EPYC).", "a search of the faces with the learned potential PET-MAD, 5 runs (60 to 63 atoms): 453 to 1,574 s each on 16 vCPUs (AMD EPYC, Intel Xeon).", "a film's r²SCAN+rVV10 relaxation in VASP, with steps from PET-MAD, 20 runs (60 to 63 atoms): 438 to 2,321 s each on 16 vCPUs (AMD EPYC, Intel Xeon).", "relaxations with the learned potential PET-MAD (63 atoms): 121 s on 8 vCPUs (AMD EPYC).", "a film's single points in VASP, in r²SCAN+rVV10, r²SCAN, PBEsol and the LDA, with Bader's charges by critic2, 2 runs (60 to 63 atoms): 947 to 1,233 s each on 16 vCPUs (AMD EPYC, Intel Xeon).", "a film's one-shot HSE06 single point in VASP, after one in r²SCAN+rVV10, 2 runs (60 to 63 atoms): 1,125 to 1,154 s each on 16 vCPUs (AMD EPYC).", "a crystal's single points in VASP, in r²SCAN+rVV10, r²SCAN, PBEsol and the LDA, with Bader's charges by critic2, 2 runs (12 atoms): 163 to 290 s each on 8 vCPUs (AMD EPYC).", "a crystal's one-shot HSE06 single point in VASP, after one in r²SCAN+rVV10, 3 runs (12 atoms): 122 to 170 s each on 8 vCPUs (AMD EPYC).", "a crystal's r²SCAN+rVV10 relaxation in VASP, with steps from PET-MAD, 3 runs (12 to 24 atoms): 415 to 482 s each on 16 vCPUs (AMD EPYC).", "a crystal's single points in VASP, in r²SCAN+rVV10, r²SCAN, PBEsol and the LDA, with Bader's charges by critic2 (12 atoms): 176 s on 16 vCPUs (AMD EPYC).", "a molecule's r²SCAN+rVV10 relaxation in VASP, and its single points in the other functionals (3 atoms): 457 s on 16 vCPUs (AMD EPYC)."]}